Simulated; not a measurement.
{"formula": "AuTeI", "space_group": "P2_1/c", "property": "the band gap in LAK, TASK, mTASK or HLE17, semilocal stand-ins for a hybrid", "method": {"name": "a meta-GGA made for gaps, starting from the crystal as relaxed in r²SCAN+rVV10", "program": "VASP 6.6.1", "settings": {"functional": "TASK"}, "run_in": "TASK", "in_general": "Each meta-GGA is self-consistent on the ground state's structure and magnetic order, without spin–orbit coupling. In our tests against measured gaps, mean errors for s–p semiconductors and wide-gap insulators were: TASK +0.1 and −0.5 eV, mTASK +0.4 and +0.5, LAK −0.2 and −2.4, HLE17 −0.3 and −1.7, and r²SCAN −0.6 and −2.5. All were low for oxides with empty d shells, and TASK averaged −0.7 in oxides and fluorides. VASP gives the levels, and our own scripts find the band edges. Any check in GPAW calls Libxc through a wrapper of our own for LAK and HLE17, and makes some of its PAW files afresh."}, "structure": {"cell": {"a": 7.282, "b": 7.672, "c": 7.309, "beta": 105.5}, "sites": [["Au", "4e", 0.0312, 0.1372, 0.2663], ["Te", "4e", 0.1764, 0.634, 0.9862], ["I", "4e", 0.3214, 0.0899, 0.1063]], "relaxed_in": "r²SCAN+rVV10", "starting_structure": "a measured one from the Crystallography Open Database"}, "values": {"band_gap_in_TASK_in_eV": 1.29, "excess_of_the_least_direct_gap_over_the_band_gap_in_TASK_in_eV": 0.06}, "notes_on_the_results": {"notes": ["Band gap in TASK, by VASP, on the structure that r²SCAN+rVV10 gave: 1.29 eV, indirect, from the zone-boundary point k = (0.5, 0, 0) to a point near k = (0.01, 0.4, 0). The least direct gap is 1.35 eV, at a point near k = (0.05, 0.4, 0.05). Here k is in the reciprocal axes of the conventional cell.", "Band gap in r²SCAN+rVV10 itself, by our DFT code in the ground state: 1.05 eV, indirect, from a point near k = (0.17, 0, 0.17) to a point near k = (0, 0.4, 0)."]}, "run_times": {"this_calculation": ["VASP, TASK ground state and band-edge search (12 atoms, 30 k-points): 13 min on 16 vCPUs (AMD EPYC)."]}}